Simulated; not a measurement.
{"formula": "AlAs", "space_group": "F-43m", "property": "sound speeds, the Debye temperature, and rough estimates of the thermal conductivity", "method": {"name": "Christoffel's equation for sound, starting from the crystal as relaxed in OFR2", "program": "VASP 6.6.1", "run_in": "OFR2", "by_quantity": ["Debye temperature, longitudinal speed of sound, transverse speed of sound: OFR2, from the elastic constants"], "in_general": "The elastic constants, from strained cells in the ground state's own method, give the speeds and the Debye temperature. Cahill's model gives the conductivity of a glass, and Slack's formula a rough one for the crystal, with no scattering calculated and the anharmonicity guessed from Poisson's ratio. In our test on 51 measured crystals, with r²SCAN's elastic constants, Slack's was typically off by a factor of 2.6, either way. The ground state's own program gives the stresses. Our own scripts fit the elastic constants to them, and apply the published formulas."}, "values": {"longitudinal_sound_speed_of_a_polycrystal_in_km/s": 5.94, "shear_sound_speed_of_a_polycrystal_in_km/s": 3.37, "Debye_mean_of_the_sound_speeds_in_km/s": 3.71, "highest_sound_speed_in_any_direction_in_km/s": 6.31, "lowest_sound_speed_in_any_direction_in_km/s": 2.77, "acoustic_impedance_of_a_polycrystal_in_MRayl": 22.1, "Debye_temperature_from_the_elastic_constants_in_K": 390, "least_lattice_thermal_conductivity_at_300_K_by_Cahill's_model_in_W/(m_K)": 0.79, "lattice_thermal_conductivity_at_300_K_by_Slack's_formula_in_W/(m_K)": 23.3}, "structure": {"cell": {"a": 5.664}, "sites": [["Al", "4a", 0, 0, 0], ["As", "4c", 0.25, 0.25, 0.25]], "relaxed_in": "OFR2", "starting_structure": "a measured one from the Crystallography Open Database"}, "notes_on_the_results": {"notes": ["Sound, from the elastic constants by VASP's OFR2: in a polycrystal 5.94 km/s lengthwise and 3.37 in shear, from a bulk modulus of 75.3 GPa, a shear modulus of 42.2 GPa and a density of 3.73 g/cm³. Its acoustic impedance is 22.1 MRayl.", "The three waves' speeds in km/s are 5.52, 3.83 and 3.83 along a. Over all directions they range from 2.77 to 6.31.", "Debye temperature: 390 K, from a mean speed of 3.71 km/s, which is over the single crystal's directions and weights the slowest waves most.", "Cahill's model gives 0.79 W/(m K) at 300 K for the conductivity that its lattice would have as a glass, which is roughly the least that it could have.", "Slack's formula gives 23 W/(m K) at 300 K, for 2 atoms in the primitive cell and a Grüneisen parameter of 1.57, which is only guessed from Poisson's ratio, 0.26. No scattering of phonons was calculated."]}, "run_times": {"this_calculation": ["The learned potential PET-OMat, finite-difference Hessian to precondition DFT's relaxation, 2 runs (2 atoms): 10 s each on 4 vCPUs (AMD EPYC).", "VASP, OFR2 relaxation in a fixed cell for the elastic constants, 2 runs (2 atoms, 7×7×7 k-mesh, 3 steps): 58 to 69 s each on 4 vCPUs (AMD EPYC).", "Together these used 9.8 vCPU-minutes."]}}